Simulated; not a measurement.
{"formula": "BaSiO3", "space_group": "R-3m", "property": "point defect", "of": {"defect": "Ba vacancy", "site": ["Ba", "6c", 0, 0, 0.2135]}, "method": {"name": "r²SCAN supercell at one k-point, searched from several starting structures in PBEsol, corrected for its size, and set against HSE06's band edges", "program": "VASP 6.6.1, with our DFT code for the band edges and the permittivity, and pydefect 0.10.1 for the correction", "known_error": "This sort of defect wasn't checked systematically, but donors' levels deeper than 0.1 eV were 0.4 eV from measured ones on average, and anion vacancies' 0.6 eV, and localised holes were up to 0.8 eV too deep; formation energies were 0.5 eV off for Schottky and Frenkel pairs, nearly all in halides, and a like calculation of neutral oxygen vacancies was 0.8 eV off."}, "notes": ["At a charge of 0 or above, the vacancy's holes can bond the anions around it in many ways. So further starting structures brought those anions together, or moved one towards the empty site. The most promising new structures, if any, were also relaxed in r²SCAN, and count where it finds them clearly lower. A still lower one isn't ruled out.", "The remaining notes are on the crystal's structure and ground state.", "A real form can lie above another if it is made at high pressure or temperature. DFT can also misrank two forms, as r²SCAN puts rutile above anatase, and hcp Co above bcc.", "The gap in r²SCAN is typically 20 to 30% too narrow, by our tests."], "caution": "Some of these results are doubtful; see the notes after them.", "values": {"host_band_gap_eV": 5.31, "stable_charges": null, "transition_levels": [{"charges": "0/-1", "above_valence_band_eV": null, "below_conduction_band_eV": null}, {"charges": "-1/-2", "above_valence_band_eV": 1.26, "below_conduction_band_eV": 4.05, "kind": "hole localised at the defect"}], "formation_energy_with_fermi_level_at_valence_band_top_eV": {"+1": 3.18, "0": null, "-1": 4.1, "-2": 5.36}, "formation_energy_with_fermi_level_in_mid_gap_eV": 0.05, "growth_for_these_energies": {"favours_the_defect": "most", "chemical_potentials_from_elements_at_0_K_eV": {"Ba": -5.63}, "in_equilibrium_with": ["the phases into which the crystal would decompose, in its place", "O₂ gas at 1000 K and 1 bar", "solid Ba₂SiO₄ from the Materials Project", "solid Ba₂Si₃O₈ from the Materials Project"]}, "opposite_growth": {"chemical_potentials_from_elements_at_0_K_eV": {"Ba": -2.04}, "in_equilibrium_with": ["the phases into which the crystal would decompose, in its place", "elemental Si", "solid Ba₂SiO₄ from the Materials Project", "solid Ba₂Si₃O₈ from the Materials Project"], "adds_to_formation_energy_eV": 3.59}, "unpaired_electrons": {"-1": 1, "-2": 0}, "capture_of_a_carrier": {"charge_before": -1, "captures": "electron", "zero_phonon_line_eV": 4.05, "relaxation_energy_eV": 1.29, "mean_phonon_energy_meV": 80, "huang_rhys_factor": 16.2, "classical_barrier_to_nonradiative_capture_eV": 1.47, "emission_peak_if_radiative_eV": 2.76, "emission_width_at_300_K_eV": 0.79}}, "structure": {"cell": {"a": 5.552, "c": 19.967}, "sites": [["Ba", "3a", 0, 0, 0], ["Ba", "6c", 0, 0, 0.2135], ["Si", "3b", 0, 0, 0.5], ["Si", "6c", 0, 0, 0.3806], ["O", "9e", 0.5, 0, 0], ["O", "18h", 0.1413, 0.8587, 0.5583]], "relaxed_in": "r²SCAN", "starting_structure": "a calculated one from the Materials Project"}, "ground_state": {"method": "r²SCAN", "program": "our DFT code", "energy_above_hull_meV_per_atom": 256, "magnetic_order": "none"}, "notes_on_the_results": {"notes": ["Charges from +2 to −2 were calculated, in a supercell of 90 atoms whose images lie 10.8 Å apart. There, at one mean-value k-point, away from Γ, VASP relaxed 32 defect structures with PBEsol, and then, with r²SCAN, the best at each charge that the defect held. A relaxation stops, often at its first step in the second functional, once it is predicted to gain under 4 meV more in the first or 8 meV in the second, and that gain is counted. One that runs out of steps may have up to 50 meV left. The size correction (after Kumagai and Oba) uses a static permittivity of 17 to 27 by axis. Of two sites it is on the one that is lowest at a charge of −2, by 0.01 eV in PBEsol. Its other charges were started only there, and on another site its levels may differ.", "Aligned by the mean electrostatic potential, HSE06's valence-band top lies 0.88 eV below r²SCAN's, and its conduction-band bottom 0.17 eV above r²SCAN's, whose gap is 4.26 eV with the supercell's settings. Unless it is said below, a deep level stays put while those edges move, so its depth changes by that edge's shift.", "The level (0/−1) isn't given: a further hole may well be held like the one before it, but this method can't show how deeply. At the level (−1/−2) the hole is localised on a pair of O that were 2.35 Å apart. Its energy is taken from the orbital that it empties, in the distorted cell with that orbital filled, since r²SCAN would spread it out, and moves with the valence-band top from r²SCAN to HSE06.", "At a charge of −2, its 12 nearest O (at first 2.80 to 2.88 Å away) move about 0.05 Å outwards, and its 4 nearest Si (at first 3.34 Å away) move about 0.05 Å inwards. At a charge of +1, with one unpaired electron and 90% of the atoms' spin on two O, one O atom nearby moves 1.7 Å, and then has 1 O at 1.34 Å. At a charge of −1 the defect has the localised hole. It is shared by two O, which close from 2.35 to 2.13 Å and hold 53% and 36% of its orbital.", "At a charge of +2 it or the atoms near it can rearrange, but the best such structure that was found misses being stable by 0.33 eV where it comes nearest: one O atom nearby moves 1.9 Å towards the site, and then has 2 O at 1.41 to 1.53 Å.", "These energies put the crystal 236 meV per atom above its competing phases of other formulas, so it is taken as level with them, which narrows the chemical potentials' range or fixes them.", "At a charge of −1 the defect can capture an electron from the conduction-band bottom, which frees 4.05 eV. The atoms then move, by 2.1 amu^½ Å in mass-weighted distance, and give 1.29 eV to phonons, so the emission peaks at 2.76 eV. Of that relaxation, 0.33 eV is the correction for the cell's size, mostly for the ions' polarisation beyond it. The motion and its forces are only those within the cell. By the forces that set off that motion, the phonons' mean energy is 80 meV, and so the Huang–Rhys factor is 16. That makes the band 0.76 eV wide at half its height in the cold, and 0.79 eV at 300 K. The two states' parabolas cross 1.5 eV up, which is the classical barrier to capture without light. Any error in HSE06's gap passes into these energies. Stiff modes rule the phonons' mean energy, so the Huang–Rhys factor is a lower bound. The electron is taken from its band's edge, though by this method it first traps itself in this crystal, by 1.12 eV, which would lower the zero-phonon line by as much. In our tests in GaN, this method's emission peaks were 0.15 to 0.9 eV too low.", "These further numbers aren't settled. By r²SCAN's own states, at +2, +1, 0, −1 and −2, without the trapped one, (+1/−2) lies 0.73 eV above the valence-band top, and the metastable (0/−1) lies 0.96 eV above the valence-band top. A carrier in a wide orbital is counted from its band edge there, and moves with it from r²SCAN to HSE06. The energy of so spread a hole depends on the cell. At its one k-point, the perfect crystal's highest filled level lies 0.23 eV below the valence-band top.", "By this method a hole also traps itself in the perfect crystal, by 0.56 eV, so no more than the rest of its depth binds it to the defect. Whether a charge more positive than 0 is stable isn't known, since that turns on an energy that this method can't give.", "These numbers aren't settled, and are only for information. The charges that came out stable are +1, −1 and −2. With the Fermi level at the valence-band top, the formation energy came out at 3.50 eV at a charge of +2 and 4.05 eV or less at 0. A bound isn't a run's energy, but that of the next charge with a weakly bound carrier added. Counted from the valence-band top, the runs put the level (+1/−1) at 0.46 eV.", "O₂ is taken as no richer than at 1000 K and 1 bar, and all else is at 0 K. With the Fermi level less than 2.63 eV below the conduction-band bottom its energy is below zero, so it would form until it had pushed the Fermi level back. No growth is in equilibrium with so unstable a crystal. Its own atoms' chemical potentials are on average 0.24 eV higher than those that are used, and one element's may be many times that, which would shift the formation energies, but not the levels.", "Only the nearest neighbours are listed, so longer bonds may be left out. HSE06 often makes so wide a gap too narrow, by a few tenths of an eV or, in the widest, by over 2 eV, so levels may lie further from one edge or both than is given, and one just inside the true gap may be missed. The edges' error also passes into the formation energies of charged states, and of those with a shallow or localised carrier.", "The remaining notes are on the crystal's structure and ground state.", "The crystal lies 256 meV per atom above another structure of this formula, one from the Materials Project in space group C2/c."]}, "run_times": {"this_property": ["Our DFT code, r²SCAN single point (15 atoms, 4×4×4 k-mesh): 9 s on 4 vCPUs (AMD EPYC).", "Our DFT code, HSE06 single point with band energies (15 atoms, 36 k-points, bands at 1 k-point): 25 s on 16 vCPUs (AMD EPYC).", "Our DFT code, r²SCAN single point with band energies (15 atoms, 128 k-points, bands at 4 k-points): 8 s on 4 vCPUs (AMD EPYC).", "Our DFT code, r²SCAN DFPT Γ-point phonons, permittivity and Born charges with their ground state (15 atoms, 4×4×4 k-mesh, further k-points of its own for the field's response): 27 s on 16 vCPUs (AMD EPYC).", "pydefect, finite-size charge corrections, 34 runs: 1 to 5 s each on 4 vCPUs, summing to 90 s.", "Its runs, timed or not, include those on the perfect crystal, and any on an element, but not those behind its hull of competing phases."]}}